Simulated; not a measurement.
{"step": "cyclo[C(CH2CH3)CH2CH2CHCH]* → EtCpH* + H*", "abbreviations": {"EtCpH": "1-ethylcyclopentadiene, C7H10"}, "face": "Ir(111)", "about": "Part of a network of reactions for the thermal atomic layer deposition of Ir on itself. The slab was cut from the crystal at rev-vdW-DF2's lattice (a = 3.859 Å), and is 11.1 Å thick, with its lowest 67% of atoms held. In rev-vdW-DF2's tests of this slab with Cl, CO and an adatom, a finer k-mesh than the energies' moved an energy of adsorption by up to 0.02 eV (1.0%), a wider cell (where the site was the same) by 0.05 eV (2.3%), and more held layers by 0.06 eV (2.9%), where the percentages are of those energies' mean size.", "method": "Plane-wave PAW DFT in our DFT code. rev-vdW-DF2 made the structures and vibrations, from starts that learned potentials proposed, and r²SCAN+rVV10, optB88-vdW and RPBE are single points on those structures. optB88-vdW is close kin to rev-vdW-DF2, so their agreement shows little, and RPBE has no dispersion, so it binds large fragments too weakly. A star marks what is adsorbed. Each fragment is alone in its cell on a clean face, where a film that grows is crowded and rough. Energies are electronic, with no zero-point energy unless they say so. The slab is Ir96, with its lowest 64 atoms held, in a cell of 1.03 nm² by 30 Å, with a dipole correction. Its k-mesh is 2×2 shifted for structures and 3×3 shifted for energies, which are extrapolated from a Gaussian smearing of 0.2 eV. Each energy had a search for lower electronic states. rev-vdW-DF2's also tested for a magnet, and the other methods have spin only where it found one. Wavenumbers are with the slab held still, so by the reduced mass the stretch of a bond to one of its atoms is too low, by up to about half where that atom is much the lighter. Reactants and products are each at their lowest found, and apart, from runs that aren't among those timed here. Atoms count as bonded within 1.22 times the sum of their covalent radii plus 0.1 Å, and hollows of different stacking aren't told apart.", "search": "The learned potential PET-MAD began 18 scans and 40 guesses with the bonds half made, and refined the lowest, which it also tried at 24 other places. DFT tried 3 of the lowest paths, and a lower one may exist. Moves between sites and conformers are taken to be faster than the step. One calculator jumped between all these structures, which is the likely cause of any warning on its trajectory's energy.", "known_errors": ["Against 15 barriers of small molecules on Ru, Rh, Ir and NiAl, derived from measurements (three are those of functionals that match molecular beams, one of them RPBE), the mean absolute error was 0.41 eV (46% of the mean size) in rev-vdW-DF2, 0.50 (55%) in r²SCAN+rVV10, 0.35 (39%) in optB88-vdW and 0.16 (18%) in RPBE. On average rev-vdW-DF2 put the 7 from the gas 0.56 eV (77%) too low, the 5 splittings on the surface 0.29 eV (31%) too low and the 3 recombinations 0.28 eV (22%) too high. In rev-vdW-DF2, 29 differences between them of over 0.2 eV (0.87 on average) were 58% off, and 86% had the right sign. So rev-vdW-DF2 missed our pass mark (0.2 eV and 25%, with differences under 50% off and 85% right in sign). RPBE met it. Trends between faces are barely tested. No measured case had a halogen, a precursor or a large ligand, or was on Mo or a silicide.", "A random 162 steps were searched again on PET-MAD alone, about three times as hard and from another seed. In rev-vdW-DF2 its top was over 0.1 eV lower (about 14% of a typical barrier) in 24, and that much higher in 11. Only 10 of the lower ones were converged saddles that lead to the products, and those were at most 0.5 eV lower.", "As a test of the program alone, VASP made r²SCAN+rVV10 single points on the same structures for 1099 steps of smaller fragments without spin. Its barriers differed from our DFT code's by a mean 0.004 eV (0.6% of their mean size), and by at most 0.03."], "outcome": "The top is a saddle that was converged on DFT's forces, with a negative curvature along its mode. DFT relaxations from its two sides gave the structures before and after it. Those could stop at 0.05 eV/Å, so either may be a shelf and no true minimum.", "top_above_the_reactants_eV": {"rev-vdW-DF2": 0.31, "r²SCAN+rVV10": 0.28, "optB88-vdW": 0.39, "RPBE": 0.4, "range": "0.12 eV, 35% of their mean size (0.11 eV without RPBE)"}, "reaction_energy_eV": {"rev-vdW-DF2": -0.52, "r²SCAN+rVV10": -0.57, "optB88-vdW": -0.5, "RPBE": -0.41, "range": "0.16 eV, 32% of their mean size (0.07 eV without RPBE)", "signs": "agree"}, "rates": {"about": "By transition-state theory, at kT/h over the highest in free energy of the top and the two sides, with no tunnelling, diffusion or count of equivalent paths. Where two fragments meet, a constant is per site, and is to be multiplied by both coverages. The adsorbate's atoms vibrate harmonically on a rigid slab, with imaginary modes and those under 50 cm⁻¹ raised to that, which understates the entropy of what is loosely bound.", "°C": [200, 300, 400], "forward": {"rev-vdW-DF2_zero_point_change_to_the_top_eV": -0.09, "rev-vdW-DF2_prefactor_over_the_top_at_300_°C_per_s": "3.3e+12", "log10_rate_constant_per_s": {"rev-vdW-DF2": [10.1, 10.6, 10.9], "r²SCAN+rVV10": [10.4, 10.8, 11.1], "optB88-vdW": [9.3, 9.9, 10.3], "RPBE": [9.2, 9.8, 10.3], "range": [1.2, 1.0, 0.8], "range_without_RPBE": [1.1, 0.9, 0.8]}}, "backward": {"rev-vdW-DF2_zero_point_change_to_the_top_eV": -0.02, "rev-vdW-DF2_prefactor_over_the_top_at_300_°C_per_s": "8.0e+12", "log10_rate_constant_per_s": {"rev-vdW-DF2": [4.2, 5.8, 6.8], "r²SCAN+rVV10": [4.0, 5.6, 6.7], "optB88-vdW": [3.7, 5.3, 6.5], "RPBE": [4.5, 6.0, 7.0], "range": [0.8, 0.7, 0.5], "range_without_RPBE": [0.5, 0.5, 0.3]}}}, "in_rev-vdW-DF2": {"apart": {"cyclo[C(CH2CH3)CH2CH2CHCH]*": "C to 1 Ir (×3)", "EtCpH*": "C to 1 Ir (×4)", "H*": "H to 1 Ir"}, "along_the_path": {"before": {"eV_against_the_top_on_the_structures_mesh": -0.31, "parting_C13–H15_Å": 1.12, "bonded": "C to 1 Ir (×3)"}, "top": {"eV_against_the_top_on_the_structures_mesh": 0.0, "parting_C13–H15_Å": 1.46, "bonded": "C to 1 Ir (×4); H to 1 Ir"}, "after": {"eV_against_the_top_on_the_structures_mesh": -0.66, "parting_C13–H15_Å": 2.59, "bonded": "C to 1 Ir (×4); H to 3 Ir"}}, "at_the_top": {"bonds_to_the_slab_Å": {"C8–Ir(s)": [2.19], "C9–Ir(s)": [2.28], "C11–Ir(s)": [2.11], "C13–Ir(s)": [2.32], "H15–Ir(s)": [1.64]}, "own_bonds_Å": {"C1–C5": 1.52, "C5–C8": 1.51, "C8–C9": 1.44, "C9–C11": 1.48, "C11–C13": 1.53, "C8–C16": 1.53, "C13–C16": 1.53}, "bader_charge_e": -0.01, "bader_charges_e": {"C1": 0.02, "C5": 0.06, "C8": -0.06, "C9": -0.12, "C11": -0.08, "C13": -0.09, "C16": 0.04}, "work_function_eV": {"clean": 5.75, "with_it": 4.38}, "d_band_centre_of_the_bonded_atoms_when_clean_eV": -2.13, "largest_move_of_a_slab_atom_Å": 0.22, "wavenumbers_cm-1": "695i 81 105 125 142 174 217 246 270 330 401 428 433 484 600 631 724 739 802 871 876 897 945 947 961 1017 1031 1044 1108 1130 1157 1185 1188 1237 1255 1260 1305 1350 1357 1391 1404 1410 1429 2047 2791 2857 2869 2897 2939 2953 2956 2968 2996 3013", "structure_Å": "C1 0.00 0.00 3.30; H2 0.47 0.21 2.32; H3 -0.11 0.97 3.82; H4 0.71 -0.62 3.87; C5 -1.33 -0.71 3.13; H6 -1.18 -1.69 2.64; H7 -1.75 -0.93 4.13; C8 -2.40 0.07 2.38; C9 -3.65 -0.58 2.08; H10 -3.82 -1.64 2.30; C11 -4.79 0.37 2.07; H12 -5.65 0.11 2.69; C13 -4.15 1.73 2.34; H14 -4.79 2.33 3.01; H15 -4.11 3.01 1.63; C16 -2.75 1.46 2.90; H17 -2.81 1.41 4.01; H18 -2.01 2.23 2.65; Ir(s) -2.48 -0.03 0.20; Ir(s) -5.32 0.05 0.05; Ir(s) -3.92 2.40 0.13"}}, "run_times": ["a search for a fragment's poses with the learned potential PET-MAD (114 atoms): 363 s on 16 vCPUs (AMD EPYC).", "a search for a step's saddles with the learned potential PET-MAD (114 atoms): 578 s on 16 vCPUs (AMD EPYC).", "rev-vdW-DF2 search for a saddle and its ends in our DFT code, with the learned potential PET-MAD choosing the steps (114 atoms): 895 s on 16 vCPUs (AMD EPYC).", "rev-vdW-DF2 relaxation of a slab in our DFT code (96 atoms): 58 s on 16 vCPUs (AMD EPYC).", "rev-vdW-DF2 single point on a slab in our DFT code, with a search for lower electronic states, 3 runs (96 to 114 atoms): 37 to 462 s each on 16 vCPUs (AMD EPYC).", "r²SCAN+rVV10 single point on a slab in our DFT code, with a search for lower electronic states, 2 runs (96 to 114 atoms): 276 to 287 s each on 16 vCPUs (AMD EPYC).", "optB88-vdW single point on a slab in our DFT code, with a search for lower electronic states, 2 runs (96 to 114 atoms): 70 to 89 s each on 16 vCPUs (AMD EPYC).", "RPBE single point on a slab in our DFT code, with a search for lower electronic states, 2 runs (96 to 114 atoms): 52 to 55 s each on 16 vCPUs (AMD EPYC).", "rev-vdW-DF2 force constants of an adsorbate by finite differences in our DFT code, 3 runs (114 atoms): 765 to 866 s each on 16 vCPUs (AMD EPYC)."]}